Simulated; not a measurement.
{"formula": "Cs2S5", "space_group": "P2_12_12_1", "property": "Bader charges", "method": {"name": "r²SCAN+rVV10, with Bader's analysis of the density", "program": "our DFT code", "known_error": "In our tests on over 100 crystals, our DFT code's and VASP's mean charges of an element differed by 0.01 e in the median, and by about 0.3 e at most, in perchlorates, where our DFT code's match a calculation with all the electrons."}, "notes": ["Sites are numbered by element in the order of the structure's list, and are given only where an element's atoms differ by 0.05 e or more.", "A Bader charge is not an oxidation state: in a salt it's usually smaller, and in an alloy it also counts how the atoms share the space.", "Our own script averages the atoms' charges, and gives any maximum of the density on a bond between two like atoms of a non-metal or metalloid to those atoms.", "The remaining notes are on the crystal's structure and ground state.", "The gap in r²SCAN+rVV10 is typically 20 to 30% too narrow, by our tests."], "caution": "The crystal's structure or ground state is in some doubt; see the notes after the results.", "structure": {"cell": {"a": 6.741, "b": 7.165, "c": 18.106}, "sites": [["Cs", "4a", 0.075, 0.2375, 0.1611], ["Cs", "4a", 0.1058, 0.0762, 0.5184], ["S", "4a", 0.0473, 0.7315, 0.1556], ["S", "4a", 0.0664, 0.8968, 0.8094], ["S", "4a", 0.0705, 0.1236, 0.8817], ["S", "4a", 0.0893, 0.5738, 0.5243], ["S", "4a", 0.2564, 0.6892, 0.8493]], "relaxed_in": "r²SCAN+rVV10", "starting_structure": "a measured one from the Crystallography Open Database"}, "values": {"mean_charges_e": {"Cs": 0.81, "S": -0.33}, "charges_of_unlike_sites_e": {"S1": -0.57, "S2": -0.11, "S3": -0.17, "S4": -0.59, "S5": -0.19}, "mean_basin_volumes_Å3": {"Cs": 36.0, "S": 29.2}}, "ground_state": {"method": "r²SCAN+rVV10", "program": "our DFT code", "energy_above_hull_meV_per_atom": 0, "magnetic_order": "none"}, "notes_on_the_results": {"notes": ["The remaining notes are on the crystal's structure and ground state.", "Learned potentials relaxed some other structures of this formula and put them higher, and DFT didn't calculate them, so one may still be lower."]}, "run_times": {"this_property": ["Our DFT code, r²SCAN+rVV10 single point with Bader charges (28 atoms, 50 k-points): 25 s on 16 vCPUs (AMD EPYC)."]}}